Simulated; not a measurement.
{"formula": "Ca2SnIrO6", "space_group": "P2_1/c", "property": "Mössbauer parameters", "of": {"nucleus": "119Sn"}, "method": {"name": "r²SCAN", "program": "dft", "known_error": "In our tests its isomer shifts missed 27 measured ones by 0.12 mm/s on average, and its splittings were typically a quarter off, and too large for tin(II)."}, "notes": ["The parameters are for atoms at rest. Velocities are for the γ ray of 23.87 keV. The splitting has the sign of eQVzz, for the excited level's tabulated quadrupole moment Q of −132 mb (Stone, IAEA, INDC(NDS)-0833, 2021).", "The hyperfine field rests on the calculated magnetic order, leaves out its orbital and dipolar parts, and isn't given as a value. At Sb in Pd₂MnSb it was 15% too large (Phys. Rev. C 13, OSTI 7362589).", "The isomer shift is against CaSnO₃ or SnO₂, from the density at the nucleus by a straight line that is fitted to the measured shifts of 27 sites. How well it ranks similar crystals hasn't been tested.", "Spin–orbit coupling is left out, which can move the gradients at and beside Sn and Ir. In our tests it moved some heavy elements' by next to nothing, and Bi's in Bi₂Se₃ by over half.", "The gradients are those of the magnetic state, whose order, uneven filling of the orbitals or slight distortion can give a site a gradient or an asymmetry that the structure's symmetry forbids.", "Where the asymmetry is near 1, the signs and Vzz's axis say little.", "The remaining notes are on the crystal's structure and ground state.", "With spin–orbit coupling a gap in r²SCAN is usually too narrow, so it needn't be nearer the real one than the gap without.", "The magnetic orders were compared without spin–orbit coupling, which is strong on Ir, and can change which is lowest.", "r²SCAN can choose the wrong magnetic order, or give one to a crystal that really has none."], "caution": "The crystal's structure or ground state is in some doubt; see the notes after the results.", "values": {"sites": {"Sn": {"isomer_shift_mm_per_s": 0.23, "quadrupole_splitting_mm_per_s": 0.34, "Vzz_1e21_V_per_m2": -3.67, "asymmetry": 0.82, "Vzz_axis": "at 23° to its shortest bond (to O)", "contact_hyperfine_field_T": null}}}, "structure": {"cell": {"a": 5.426, "b": 5.683, "c": 9.392, "beta": 124.32}, "sites": [["Ca", "4e", 0.2683, 0.058, 0.7505], ["Sn", "2a", 0, 0, 0], ["Ir", "2d", 0.5, 0, 0.5], ["O", "4e", 0.151, 0.0404, 0.2556], ["O", "4e", 0.2527, 0.6973, 0.0524], ["O", "4e", 0.3595, 0.1982, 0.0538]], "relaxed_in": "r²SCAN", "starting_structure": "a calculated one from the Alexandria database"}, "ground_state": {"method": "r²SCAN", "program": "dft", "energy_above_hull_meV_per_atom": 57, "magnetic_order": "antiferromagnetic"}, "notes_on_the_results": {"notes": ["At Sn the calculation gives a contact hyperfine field of zero.", "By Löwdin's projections, Sn's valence shell holds 0.81 s and 1.52 p electrons, of which the p orbital along the axis of Vzz holds 0.52 electrons, and the two across it 0.50 each on average. These counts move charge from anions to cations, so they compare only between sites with like neighbours, and to about 0.03 electron. In our tests an imbalance of under 0.2 electron followed the gradient poorly. In a few test crystals an s electron was worth about +3.6 mm/s of shift, and a p electron −0.4.", "The remaining notes are on the crystal's structure and ground state.", "The ground state's band edges weren't searched for again with spin–orbit coupling, so its gap with that may be too wide.", "Without a U, the gap in r²SCAN of a compound with moments on an open d shell can be several times too narrow."]}, "run_times": {"this_property": ["r²SCAN single point with electric field gradients (40 atoms, 80 k-points, spin-polarised): 40 s on 16 vCPUs (AMD EPYC).", "r²SCAN single point (40 atoms, 80 k-points, spin-polarised): 53 s on 16 vCPUs (AMD EPYC).", "Together these used 25 vCPU-minutes."]}}